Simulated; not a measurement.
{"material": "amorphous SiO₂/largely crystalline HfO₂ with an oxide layer of 50% Be and 50% Ce", "family": "dipole layers between amorphous silica and largely crystalline hafnia", "design": {"dopant": "Be", "codopant": "Ce", "share": 50}, "added_cations_1e14_per_cm2": {"Be": 3.63, "Ce": 3.63}, "method": "Learned potentials made this structure. NEP89 quenched the two films, and PET-MAD relaxed them, and then, with every mass set to 25 u, melted the middle of the stack at 5000 K, held it at 3200 K for 4.5 ps, cooled it to 1400 K in 9 ps and then to 100 K, and relaxed it. r²SCAN at 500 eV (PAW, Γ point, dipole correction) then relaxed it for up to 12 steps, towards 0.12 eV/Å. Atoms tagged 0 stayed where the potentials put them, and those tagged 2 moved as one body. The undoped stacks' and crystalline oxides' values were calculated beforehand in the DFT code, with the same PAW files. A threshold shift is the vacuum step of a blank, which is the same stack with a layer of HfO₂, less this stack's.", "check_against_measurements": "This method missed its check: for six elements, differences between mean shifts were 0.32 V off, where 0.25 was allowed and predicting no change gives 0.44. That supports a large change's direction, and not its size. The other quantities are unchecked. No measured shift was compared for Be. No measured shift was compared for Ce.", "limits": "There is no silicon channel, gate metal or fixed charge, and the layer was put at the interface by hand. The potentials have no explicit long-range electrostatics. PET-MAD's energies favour large dipoles more than r²SCAN's do, so it probably exaggerates differences between layers. The slab's free faces can set its gap. The melt's height is fixed by an assumed volume for each oxide, which the added thickness mostly repeats.", "note": "This is one small glass. Its step scatters from glass to glass by 0.6 to 1.2 V, depending on the layer, so only the mean of many is a prediction. A state's shares are as the DFT code divides it among the atoms, and another division would give other shares.", "zero_of_the_shifts": "The blank only adds HfO₂ to HfO₂, which should shift nothing, yet its vacuum step lies 0.26 ± 0.05 V from that of the stack with no layer, for an unknown cause. So the zero of these shifts is unsure by about that much, and those from the blank were mostly more negative than the measured ones.", "threshold_shift_of_all_cells_V": {"mean": -0.338, "standard_error": 0.061, "cells": 125, "mean_from_the_stack_with_no_layer": -0.088}, "r2SCAN": {"vacuum_step_hafnia_less_silica_eV": -0.436, "slab_gap_eV": 0.533, "highest_filled_state_shares": {"Si": 0.0, "O": 0.95, "Hf": 0.04, "Ce": 0.0, "Be": 0.0}, "lowest_empty_state_shares": {"Si": 0.0, "O": 0.03, "Hf": 0.0, "Ce": 0.97, "Be": 0.0}, "threshold_shift_V": -1.169, "largest_force_left_eV_per_angstrom": 0.085, "dopants": {"Be": {"effective_coordination_number": 2.96, "oxygen_bond_angstrom": 1.539, "share_of_its_oxygens_on_Si": 0.58, "share_of_its_oxygens_on_Hf": 0.58}, "Ce": {"effective_coordination_number": 4.65, "oxygen_bond_angstrom": 2.183, "share_of_its_oxygens_on_Si": 0.42, "share_of_its_oxygens_on_Hf": 0.63}}, "Si_O_Si_bridges": 37, "oxygens_on_one_Si": 22, "O_O_bonds": 0}, "structure_from_the_learned_potentials": {"cell_angstrom": [10.5, 10.5, 29.0], "elements": "Si Si O O Si O O Si O Si Si Si O O O O Si Si O O O O Si O O O O O Si O Si O O O O O Si O Si O Si O O O O O O O O O Si O Si Si Si Si O Si O O O O O Si Si O O O O O O Si O Hf O Hf O O O O O O O O O Hf O Hf Hf O O O O O O Hf Hf O Hf Hf O O O O O O Hf Hf O Hf Hf Hf O O Hf O Hf O O Hf O Hf O O Hf Hf O Hf O O O O O O Hf O O O O Hf O Hf O O O Ce Be O Ce Ce O O O O O O Be Be O O Be O O Ce", "tags": "01100001000110100010110101011010010101101011100000010111000111101101010122212111112121121221121211112112222111212221222222221211222111221122111111111111111111111111", "positions_angstrom": [[4.136, 7.156, 6.586], [2.141, 9.833, 12.978], [7.593, 3.232, 11.594], [8.192, 3.64, 8.905], [0.783, 10.255, 6.238], [3.46, 0.611, 9.27], [5.888, 6.121, 8.805], [4.799, 4.043, 14.808], [10.328, 5.417, 8.183], [1.398, 2.364, 6.732], [1.23, 7.497, 6.158], [3.338, 9.51, 15.959], [9.48, 7.406, 12.402], [1.045, 3.868, 6.308], [2.682, 2.702, 10.46], [9.166, 0.664, 9.104], [3.33, 0.616, 7.663], [4.938, 7.411, 9.202], [3.684, 3.052, 15.313], [4.761, 0.127, 7.124], [5.539, 3.675, 13.364], [0.61, 10.237, 13.072], [5.347, 4.935, 7.783], [7.194, 7.407, 11.083], [4.253, 4.158, 8.692], [2.251, 8.424, 12.194], [7.31, 9.97, 7.339], [1.27, 6.427, 10.171], [8.718, 6.924, 10.983], [4.71, 5.647, 6.467], [8.631, 3.768, 10.468], [0.608, 2.029, 8.113], [0.932, 1.259, 5.603], [1.009, 0.716, 10.331], [3.703, 7.352, 8.145], [3.728, 4.935, 11.192], [5.804, 9.42, 7.408], [5.234, 2.868, 10.776], [4.992, 7.09, 14.82], [8.168, 1.87, 6.958], [10.424, 1.597, 9.527], [9.794, 10.191, 6.835], [2.675, 9.544, 14.469], [6.175, 1.215, 12.527], [4.927, 5.477, 18.069], [0.265, 6.257, 5.714], [1.03, 7.616, 7.787], [5.348, 8.243, 6.34], [2.071, 10.156, 7.257], [5.714, 8.797, 8.911], [7.937, 3.423, 7.331], [9.962, 2.821, 10.488], [8.584, 0.428, 7.582], [2.568, 1.084, 10.56], [3.964, 3.685, 10.225], [0.527, 5.613, 15.258], [6.418, 3.913, 7.154], [10.377, 4.962, 6.621], [2.784, 7.264, 5.73], [4.407, 7.549, 10.701], [1.038, 6.918, 16.033], [8.934, 5.297, 10.935], [3.942, 0.472, 16.118], [0.256, 6.779, 8.952], [6.11, 2.776, 12.133], [4.302, 8.121, 15.91], [2.973, 2.084, 7.034], [9.458, 7.5, 9.639], [0.846, 8.879, 5.387], [9.407, 6.006, 14.806], [8.918, 4.305, 6.376], [6.238, 0.388, 17.968], [3.612, 0.322, 23.549], [10.232, 7.32, 22.085], [6.098, 2.071, 21.785], [8.724, 5.557, 19.506], [6.096, 5.57, 21.792], [4.745, 7.387, 19.897], [7.423, 0.36, 19.152], [10.281, 2.112, 18.046], [5.328, 1.81, 18.098], [0.939, 5.762, 13.621], [0.847, 9.068, 21.793], [10.031, 3.824, 19.898], [0.844, 5.571, 21.798], [0.914, 7.229, 18.033], [2.414, 9.243, 17.326], [2.319, 2.071, 23.177], [3.522, 2.012, 19.441], [8.86, 3.819, 23.554], [8.821, 2.076, 21.59], [6.46, 6.78, 15.462], [9.916, 0.329, 19.862], [3.574, 2.078, 21.593], [4.654, 0.367, 20.087], [10.232, 3.82, 22.082], [0.845, 0.322, 17.994], [0.611, 4.18, 15.994], [6.154, 3.759, 18.219], [0.958, 3.885, 18.118], [6.097, 9.069, 21.79], [8.686, 8.947, 15.164], [7.833, 2.656, 17.623], [3.572, 9.068, 21.596], [3.61, 3.82, 23.552], [8.818, 5.569, 21.597], [2.318, 5.569, 23.182], [3.564, 9.205, 19.456], [7.546, 5.427, 17.697], [8.806, 8.996, 19.423], [2.318, 9.069, 23.18], [9.349, 9.472, 13.484], [8.861, 0.323, 23.544], [8.859, 7.32, 23.555], [7.567, 9.069, 23.178], [7.507, 7.252, 19.705], [10.235, 0.321, 22.077], [6.419, 3.819, 23.603], [3.569, 5.569, 21.595], [7.569, 2.071, 23.174], [3.609, 7.319, 23.55], [4.985, 0.321, 22.079], [6.422, 0.322, 23.603], [1.169, 3.819, 23.609], [3.447, 5.56, 19.459], [7.567, 5.569, 23.18], [7.854, 8.555, 17.626], [8.726, 2.139, 19.426], [1.172, 0.321, 23.603], [1.169, 7.322, 23.613], [6.419, 7.321, 23.606], [10.381, 9.04, 18.09], [2.329, 7.5, 19.454], [2.188, 5.515, 17.924], [4.981, 3.82, 22.078], [8.821, 9.066, 21.595], [4.778, 3.727, 19.863], [10.025, 7.308, 19.926], [0.847, 2.072, 21.79], [4.982, 7.318, 22.079], [8.376, 3.538, 14.92], [7.738, 5.207, 15.726], [5.261, 9.525, 18.137], [7.46, 3.863, 19.773], [5.087, 7.877, 13.41], [6.105, 7.356, 18.047], [3.366, 1.896, 16.271], [5.98, 4.108, 15.954], [9.085, 1.844, 15.82], [2.512, 6.436, 11.893], [7.756, 9.742, 12.25], [10.152, 5.586, 18.058], [3.01, 0.374, 11.973], [8.684, 0.886, 13.81], [7.09, 0.241, 16.553], [2.413, 2.127, 17.588], [7.882, 9.404, 16.338], [7.529, 0.683, 12.866], [4.265, 5.629, 14.578], [0.153, 0.526, 16.092], [9.993, 6.328, 13.388], [2.289, 3.719, 19.665], [2.241, 0.297, 19.503], [5.834, 8.935, 11.747]]}, "structure_after_r2SCAN": {"cell_angstrom": [10.5, 10.5, 29.0], "elements": "Si Si O O Si O O Si O Si Si Si O O O O Si Si O O O O Si O O O O O Si O Si O O O O O Si O Si O Si O O O O O O O O O Si O Si Si Si Si O Si O O O O O Si Si O O O O O O Si O Hf O Hf O O O O O O O O O Hf O Hf Hf O O O O O O Hf Hf O Hf Hf O O O O O O Hf Hf O Hf Hf Hf O O Hf O Hf O O Hf O Hf O O Hf Hf O Hf O O O O O O Hf O O O O Hf O Hf O O O Ce Be O Ce Ce O O O O O O Be Be O O Be O O Ce", "tags": "01100001000110100010110101011010010101101011100000010111000111101101010122212111112121121221121211112112222111212221222222221211222111221122111111111111111111111111", "positions_angstrom": [[4.136, 7.156, 6.586], [2.327, 9.919, 12.925], [7.662, 3.19, 11.506], [8.192, 3.64, 8.905], [0.783, 10.255, 6.238], [3.46, 0.611, 9.27], [5.888, 6.121, 8.805], [5.082, 4.282, 14.654], [10.328, 5.417, 8.183], [1.398, 2.364, 6.732], [1.23, 7.497, 6.158], [3.766, 9.717, 15.766], [9.576, 7.515, 12.282], [1.045, 3.868, 6.308], [2.685, 2.748, 10.431], [9.166, 0.664, 9.104], [3.33, 0.616, 7.663], [4.938, 7.411, 9.202], [3.942, 3.324, 15.147], [4.761, 0.127, 7.124], [5.724, 3.86, 13.198], [0.842, 10.435, 13.105], [5.347, 4.935, 7.783], [7.243, 7.491, 11.032], [4.253, 4.158, 8.692], [2.264, 8.539, 12.084], [7.31, 9.97, 7.339], [1.268, 6.431, 10.158], [8.758, 6.973, 10.937], [4.71, 5.647, 6.467], [8.693, 3.802, 10.436], [0.608, 2.029, 8.113], [0.932, 1.259, 5.603], [1.027, 0.732, 10.336], [3.703, 7.352, 8.145], [3.829, 4.963, 11.18], [5.804, 9.42, 7.408], [5.257, 2.831, 10.724], [5.353, 7.299, 14.641], [8.168, 1.87, 6.958], [10.435, 1.602, 9.522], [9.794, 10.191, 6.835], [3.024, 9.587, 14.322], [6.232, 1.275, 12.535], [5.414, 5.782, 17.808], [0.265, 6.257, 5.714], [1.03, 7.616, 7.787], [5.348, 8.243, 6.34], [2.071, 10.156, 7.257], [5.714, 8.797, 8.911], [7.937, 3.423, 7.331], [10.027, 2.866, 10.45], [8.584, 0.428, 7.582], [2.587, 1.134, 10.541], [3.993, 3.696, 10.226], [0.858, 5.865, 15.117], [6.418, 3.913, 7.154], [10.377, 4.962, 6.621], [2.784, 7.264, 5.73], [4.456, 7.617, 10.701], [1.513, 7.163, 15.775], [8.939, 5.343, 10.9], [4.324, 0.703, 15.798], [0.256, 6.779, 8.952], [6.177, 2.815, 12.059], [4.764, 8.346, 15.764], [2.973, 2.084, 7.034], [9.457, 7.537, 9.572], [0.846, 8.879, 5.387], [9.748, 6.336, 14.768], [8.918, 4.305, 6.376], [6.714, 0.705, 17.701], [4.153, 0.63, 23.268], [10.773, 7.628, 21.805], [6.639, 2.379, 21.505], [9.222, 5.863, 19.234], [6.637, 5.878, 21.512], [5.28, 7.706, 19.61], [7.914, 0.723, 18.867], [10.745, 2.418, 17.79], [5.79, 2.115, 17.8], [1.131, 5.917, 13.444], [1.388, 9.376, 21.512], [10.549, 4.141, 19.62], [1.385, 5.879, 21.518], [1.426, 7.539, 17.791], [2.885, 9.478, 17.142], [2.86, 2.379, 22.897], [4.02, 2.293, 19.19], [9.401, 4.127, 23.273], [9.362, 2.384, 21.309], [6.855, 6.96, 15.146], [10.427, 0.633, 19.576], [4.115, 2.386, 21.313], [5.186, 0.668, 19.799], [10.772, 4.128, 21.802], [1.313, 0.648, 17.778], [0.954, 4.406, 15.788], [6.62, 4.058, 17.985], [1.42, 4.18, 17.906], [6.638, 9.377, 21.509], [8.982, 9.141, 14.906], [8.326, 3.022, 17.303], [4.113, 9.376, 21.316], [4.151, 4.128, 23.271], [9.359, 5.877, 21.316], [2.859, 5.877, 22.901], [4.07, 9.503, 19.2], [8.005, 5.726, 17.438], [9.332, 9.294, 19.155], [2.859, 9.377, 22.9], [9.545, 9.676, 13.225], [9.402, 0.631, 23.263], [9.4, 7.628, 23.275], [8.108, 9.377, 22.897], [8.03, 7.551, 19.435], [10.776, 0.629, 21.796], [6.96, 4.127, 23.322], [4.11, 5.877, 21.315], [8.11, 2.379, 22.893], [4.15, 7.627, 23.27], [5.526, 0.629, 21.798], [6.962, 0.63, 23.322], [1.71, 4.127, 23.328], [3.94, 5.858, 19.189], [8.108, 5.877, 22.9], [8.323, 8.928, 17.399], [9.207, 2.452, 19.144], [1.713, 0.629, 23.323], [1.71, 7.63, 23.332], [6.96, 7.629, 23.325], [10.874, 9.334, 17.817], [2.852, 7.768, 19.212], [2.666, 5.796, 17.665], [5.522, 4.128, 21.797], [9.362, 9.374, 21.314], [5.289, 4.017, 19.599], [10.557, 7.617, 19.644], [1.388, 2.38, 21.509], [5.523, 7.626, 21.799], [8.791, 3.821, 14.529], [8.087, 5.378, 15.486], [5.74, 9.842, 17.837], [7.966, 4.157, 19.51], [5.343, 8.136, 13.253], [6.606, 7.666, 17.792], [3.737, 2.108, 16.044], [6.319, 4.321, 15.734], [9.562, 2.164, 15.512], [2.625, 6.54, 11.802], [7.889, 9.921, 12.004], [10.64, 5.904, 17.794], [3.159, 0.457, 11.91], [8.878, 1.057, 13.564], [7.555, 0.582, 16.279], [2.853, 2.346, 17.37], [8.314, 9.742, 16.104], [7.654, 0.823, 12.736], [4.57, 5.873, 14.419], [0.596, 0.829, 15.869], [10.201, 6.546, 13.299], [2.802, 4.01, 19.401], [2.746, 0.579, 19.269], [5.979, 9.14, 11.561]]}, "run_times": ["melt and quench of 2 cells with the learned potential PET-MAD, 64 runs (164 atoms): 2,115 to 5,025 s each on 4 vCPUs (AMD EPYC, Intel Xeon).", "r²SCAN relaxation, 128 runs (164 atoms): 393 to 2,494 s each on 16 vCPUs (AMD EPYC, Intel Xeon).", "HSE06 single point, 4 runs (164 atoms): 397 to 763 s each on 16 vCPUs (AMD EPYC)."]}